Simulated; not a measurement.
{"material": "monolayer PdSe₂ on NbS₂", "family": "contacts to monolayer semiconductors", "design": {"channel": "PdSe2", "contact": "NbS2", "face": null}, "system": "monolayer PdSe₂ on NbS₂", "channel": "PdSe₂", "contact": "NbS₂", "contact_structure": "2H", "contact_face": "(0001)", "method": "One unstrained sheet on a slab of the contact, relaxed in r²SCAN+rVV10 by our DFT code, with 0.1 eV of Gaussian smearing, from a structure that the learned potential PET-MAD had chosen and relaxed. The free sheet's HSE06 band edges, with spin–orbit shifts from r²SCAN in VASP, are placed by the electrostatic potential at the sheet's innermost atoms. The values are the cells' weighted mean.", "check_against_measurements": {"summary": "Against published spectra of 18 monolayers on clean conductors (such as those of Bruix et al.), hole barriers were 0.20 eV off (root mean square, and 0.64 at worst), and the change from one channel to another 0.13 eV off, while three monolayer transistors' electron barriers (Xing et al. and Liu et al.) were 0.16 to 0.63 eV under the calculated ones. The change from one contact to another is much less sure: in those spectra it was 0.23 eV off, no better than predicting no change (0.20), and in devices, mostly of thicker flakes that were calculated as one sheet, it was 0.34 eV off against 0.42, a gain that rests on one laboratory's series, with only 5 of 14 large calculated changes measured at half their size or more. One more measured contact gave no result, as its relaxation didn't settle. A later comparison, with one spectrum each of MoSSe, WSSe, PtTe₂, phosphorene, arsenene and PbI₂ (such as that of Sakano et al.), was worse: their hole barriers were 0.38 eV off (0.73 for phosphorene), and a change of channel 0.41 eV, against 0.73 for predicting none. Beyond those, only the dichalcogenides of Mo and W, PtSe₂, InSe and GaSe were compared. The other properties, the metallic compounds and most of the other contacts weren't.", "properties": {"electron barrier": {"bar": "missed, with an error of 0.23 eV in a change of contact in spectra, against 0.20 for predicting no change, though it met the bar in devices and, over all the spectra, for a change of channel", "least_change_taken_as_resolved": "0.45 eV"}, "hole barrier": {"bar": "missed, with an error of 0.23 eV in a change of contact in spectra, against 0.20 for predicting no change, though it met the bar in devices and, over all the spectra, for a change of channel", "least_change_taken_as_resolved": "0.45 eV"}}, "failed": {"a barrier's change between two contacts, against spectra": "an error in a change of 0.23 eV, against a bar of 0.40 and 0.20 for predicting no change, though it beat that against devices"}}, "limits": "This is an ideal, clean and static contact to an undoped sheet, unlike a metal that is evaporated straight onto one. The free sheet's edges are moved rigidly, which leaves out the contact's screening of the gap and the mixing of their states. Barriers read from transistors can be far lower. Only pure Fe, Co and Ni have spin, and no charge density wave is looked for, though a contact's free top layer can relax into one. The sheet can shift one thin slab's work function by up to about 0.3 eV.", "definitions": "The electron barrier is the sheet's conduction edge less the Fermi level, and the hole barrier the Fermi level less its valence edge. The spacing is between the two facing planes of atoms. The work of separation parts the two without letting either relax.", "free_sheet": {"structure": "pentagonal", "lattice_A": [5.642, 5.847], "ionisation_energy_eV": 5.971, "electron_affinity_eV": 3.726}, "values": {"electron_barrier_eV": 1.783, "hole_barrier_eV": 0.462, "work_function_of_slab_underside_eV": 6.286, "vacuum_level_change_on_adding_sheet_eV": -0.746, "rigid_work_of_separation_J_per_m2": 0.332, "spacing_between_outer_planes_A": 2.972}, "cells": [{"contact_thickness": "2 layers", "contact_strains": [0.0138, 0.011], "area_A2": 98.95, "weight": 0.491, "values": {"electron_barrier_eV": 1.794, "hole_barrier_eV": 0.451, "work_function_of_slab_underside_eV": 6.313, "vacuum_level_change_on_adding_sheet_eV": -0.768, "rigid_work_of_separation_J_per_m2": 0.323, "spacing_between_outer_planes_A": 2.98}, "largest_force_eV_per_A": 0.033, "structure_from_learned_potential": {"cell_A": [[0.0, 5.847, 0.0], [-16.925, 0.0, 0.0], [0.0, 0.0, 27.739]], "symbols": ["Se", "Se", "Pd", "Pd", "Se", "Se", "Se", "Se", "Pd", "Pd", "Se", "Se", "Se", "Se", "Pd", "Pd", "Se", "Se", "S", "S", "S", "S", "S", "S", "S", "S", "S", "S", "Nb", "Nb", "Nb", "Nb", "Nb", "Nb", "Nb", "Nb", "Nb", "Nb", "S", "S", "S", "S", "S", "S", "S", "S", "S", "S", "S", "S", "S", "S", "S", "S", "S", "S", "S", "S", "Nb", "Nb", "Nb", "Nb", "Nb", "Nb", "Nb", "Nb", "Nb", "Nb", "S", "S", "S", "S", "S", "S", "S", "S", "S", "S"], "positions_A": [[-22.332, 3.4, 20.739], [-20.694, 6.34, 20.726], [-20.11, 4.099, 19.949], [-17.282, 7.03, 19.9], [-19.521, 7.706, 19.171], [-17.892, 4.78, 19.18], [-16.676, 3.416, 20.687], [-15.053, 6.35, 20.671], [-14.452, 4.113, 19.901], [-11.626, 7.03, 19.937], [-13.839, 7.719, 19.164], [-12.221, 4.794, 19.165], [-11.037, 3.425, 20.707], [-9.402, 6.328, 20.728], [-8.814, 4.095, 19.922], [-5.992, 7.012, 19.934], [-8.225, 7.684, 19.181], [-6.575, 4.758, 19.178], [-1.692, 3.008, 16.202], [0.004, 0.097, 16.202], [-5.075, 3.008, 16.213], [-3.386, 0.08, 16.214], [-8.459, 3.03, 16.193], [-6.777, 0.103, 16.192], [-11.851, 2.996, 16.216], [-10.157, 0.084, 16.216], [-15.237, 3.01, 16.209], [-13.536, 0.074, 16.208], [-3.387, 2.035, 14.663], [-1.692, 4.966, 14.664], [-6.765, 2.051, 14.654], [-5.075, 4.958, 14.667], [-10.157, 2.032, 14.67], [-8.469, 4.972, 14.652], [-13.542, 2.035, 14.666], [-11.845, 4.955, 14.664], [0.004, 2.038, 14.658], [-15.234, 4.955, 14.664], [-1.693, 3.014, 13.123], [0.001, 0.087, 13.12], [-5.073, 3.018, 13.117], [-3.385, 0.09, 13.123], [-8.468, 3.014, 13.12], [-6.766, 0.093, 13.12], [-11.848, 3.008, 13.126], [-10.161, 0.093, 13.118], [-15.229, 3.01, 13.119], [-13.539, 0.086, 13.126], [-1.692, 0.974, 10.087], [0.0, 3.898, 10.087], [-5.077, 0.974, 10.087], [-3.385, 3.898, 10.087], [-8.462, 0.974, 10.087], [-6.77, 3.898, 10.087], [-11.847, 0.974, 10.087], [-10.155, 3.898, 10.087], [-15.232, 0.974, 10.087], [-13.54, 3.898, 10.087], [-3.385, 1.949, 8.548], [-1.692, 4.872, 8.548], [-6.77, 1.949, 8.548], [-5.077, 4.872, 8.548], [-10.155, 1.949, 8.548], [-8.462, 4.872, 8.548], [-13.54, 1.949, 8.548], [-11.847, 4.872, 8.548], [0.0, 1.949, 8.548], [-15.232, 4.872, 8.548], [-1.692, 0.974, 7.0], [0.0, 3.898, 7.0], [-5.077, 0.974, 7.0], [-3.385, 3.898, 7.0], [-8.462, 0.974, 7.0], [-6.77, 3.898, 7.0], [-11.847, 0.974, 7.0], [-10.155, 3.898, 7.0], [-15.232, 0.974, 7.0], [-13.54, 3.898, 7.0]]}, "structure_after_dft": {"cell_A": [[0.0, 5.847, 0.0], [-16.925, 0.0, 0.0], [0.0, 0.0, 27.739]], "symbols": ["Se", "Se", "Pd", "Pd", "Se", "Se", "Se", "Se", "Pd", "Pd", "Se", "Se", "Se", "Se", "Pd", "Pd", "Se", "Se", "S", "S", "S", "S", "S", "S", "S", "S", "S", "S", "Nb", "Nb", "Nb", "Nb", "Nb", "Nb", "Nb", "Nb", "Nb", "Nb", "S", "S", "S", "S", "S", "S", "S", "S", "S", "S", "S", "S", "S", "S", "S", "S", "S", "S", "S", "S", "Nb", "Nb", "Nb", "Nb", "Nb", "Nb", "Nb", "Nb", "Nb", "Nb", "S", "S", "S", "S", "S", "S", "S", "S", "S", "S"], "positions_A": [[-22.319, 3.195, 20.652], [-20.706, 6.132, 20.65], [-20.104, 3.906, 19.883], [-17.274, 6.843, 19.888], [-19.496, 7.524, 19.137], [-17.881, 4.605, 19.16], [-16.671, 3.219, 20.668], [-15.063, 6.151, 20.662], [-14.46, 3.926, 19.892], [-11.63, 6.841, 19.878], [-13.85, 7.542, 19.158], [-12.246, 4.618, 19.136], [-11.026, 3.222, 20.639], [-9.417, 6.121, 20.649], [-8.816, 3.901, 19.857], [-5.989, 6.818, 19.862], [-8.218, 7.502, 19.129], [-6.584, 4.578, 19.117], [-1.694, 2.905, 16.174], [0.002, 0.018, 16.134], [-5.078, 2.91, 16.191], [-3.388, -0.006, 16.148], [-8.458, 2.932, 16.162], [-6.777, 0.022, 16.123], [-11.848, 2.89, 16.187], [-10.153, 0.007, 16.151], [-15.24, 2.915, 16.185], [-13.536, -0.014, 16.142], [-3.393, 1.984, 14.621], [-1.691, 4.823, 14.612], [-6.769, 1.997, 14.603], [-5.081, 4.826, 14.616], [-10.15, 1.989, 14.618], [-8.468, 4.833, 14.597], [-13.545, 1.98, 14.623], [-11.838, 4.816, 14.62], [0.002, 1.992, 14.607], [-15.241, 4.821, 14.613], [-1.699, 2.908, 13.061], [-0.002, 0.01, 13.095], [-5.072, 2.915, 13.06], [-3.385, 0.007, 13.104], [-8.466, 2.914, 13.05], [-6.767, 0.016, 13.09], [-11.854, 2.902, 13.07], [-10.164, 0.013, 13.098], [-15.226, 2.909, 13.06], [-13.537, 0.002, 13.108], [-1.692, 0.974, 10.158], [0.0, 3.898, 10.158], [-5.077, 0.974, 10.158], [-3.385, 3.898, 10.158], [-8.462, 0.974, 10.158], [-6.77, 3.898, 10.158], [-11.847, 0.974, 10.158], [-10.155, 3.898, 10.158], [-15.232, 0.974, 10.158], [-13.54, 3.898, 10.158], [-3.385, 1.949, 8.623], [-1.692, 4.872, 8.623], [-6.77, 1.949, 8.623], [-5.077, 4.872, 8.623], [-10.155, 1.949, 8.623], [-8.462, 4.872, 8.623], [-13.54, 1.949, 8.623], [-11.847, 4.872, 8.623], [0.0, 1.949, 8.623], [-15.232, 4.872, 8.623], [-1.692, 0.974, 7.076], [0.0, 3.898, 7.076], [-5.077, 0.974, 7.076], [-3.385, 3.898, 7.076], [-8.462, 0.974, 7.076], [-6.77, 3.898, 7.076], [-11.847, 0.974, 7.076], [-10.155, 3.898, 7.076], [-15.232, 0.974, 7.076], [-13.54, 3.898, 7.076]]}}, {"contact_thickness": "2 layers", "contact_strains": [0.0006, -0.0245], "area_A2": 131.93, "weight": 0.509, "values": {"electron_barrier_eV": 1.772, "hole_barrier_eV": 0.473, "work_function_of_slab_underside_eV": 6.26, "vacuum_level_change_on_adding_sheet_eV": -0.725, "rigid_work_of_separation_J_per_m2": 0.341, "spacing_between_outer_planes_A": 2.965}, "largest_force_eV_per_A": 0.011, "structure_from_learned_potential": {"cell_A": [[5.642, 0.0, 0.0], [0.0, 23.386, 0.0], [0.0, 0.0, 28.173]], "symbols": ["Se", "Se", "Pd", "Pd", "Se", "Se", "Se", "Se", "Pd", "Pd", "Se", "Se", "Se", "Se", "Pd", "Pd", "Se", "Se", "Se", "Se", "Pd", "Pd", "Se", "Se", "S", "S", "S", "S", "S", "S", "S", "S", "S", "S", "S", "S", "S", "S", "Nb", "Nb", "Nb", "Nb", "Nb", "Nb", "Nb", "Nb", "Nb", "Nb", "Nb", "Nb", "Nb", "Nb", "S", "S", "S", "S", "S", "S", "S", "S", "S", "S", "S", "S", "S", "S", "S", "S", "S", "S", "S", "S", "S", "S", "S", "S", "S", "S", "S", "S", "Nb", "Nb", "Nb", "Nb", "Nb", "Nb", "Nb", "Nb", "Nb", "Nb", "Nb", "Nb", "Nb", "Nb", "S", "S", "S", "S", "S", "S", "S", "S", "S", "S", "S", "S", "S", "S"], "positions_A": [[4.825, 8.918, 20.578], [6.463, 11.828, 20.634], [7.048, 9.608, 19.798], [9.879, 12.549, 19.897], [7.661, 13.293, 19.203], [9.27, 10.318, 19.076], [4.828, 14.731, 20.822], [6.448, 17.654, 21.062], [7.05, 15.478, 20.112], [9.874, 18.394, 20.325], [7.636, 19.082, 19.595], [9.275, 16.218, 19.414], [4.829, 20.616, 21.173], [6.446, 23.578, 21.061], [7.04, 21.308, 20.368], [9.871, 24.209, 20.214], [7.632, 24.816, 19.414], [9.283, 21.93, 19.593], [4.828, 26.493, 20.849], [6.458, 29.396, 20.664], [7.045, 27.121, 19.992], [9.879, 30.049, 19.842], [7.655, 30.723, 19.098], [9.279, 27.748, 19.218], [2.895, 1.679, 16.379], [0.063, -0.014, 16.432], [2.86, 5.016, 16.3], [0.065, 3.342, 16.369], [2.884, 8.325, 16.261], [0.051, 6.663, 16.3], [2.869, 11.635, 16.272], [0.07, 9.98, 16.285], [2.874, 14.952, 16.347], [0.05, 13.298, 16.322], [2.891, 18.318, 16.414], [0.067, 16.642, 16.404], [2.87, 21.701, 16.42], [0.057, 20.009, 16.443], [1.937, 3.304, 14.782], [4.791, 1.639, 14.828], [1.926, 6.654, 14.71], [4.772, 4.973, 14.758], [1.935, 9.981, 14.693], [4.78, 8.318, 14.711], [1.932, 13.328, 14.737], [4.771, 11.65, 14.724], [1.946, 16.669, 14.826], [4.776, 15.001, 14.794], [1.946, 20.009, 14.87], [4.788, 18.338, 14.856], [1.943, -0.021, 14.851], [4.783, 21.685, 14.874], [2.889, 1.613, 13.257], [0.064, -0.05, 13.28], [2.872, 4.95, 13.188], [0.052, 3.28, 13.217], [2.874, 8.308, 13.141], [0.038, 6.625, 13.155], [2.871, 11.675, 13.155], [0.042, 9.992, 13.138], [2.88, 15.034, 13.222], [0.042, 13.357, 13.183], [2.891, 18.361, 13.287], [0.063, 16.697, 13.256], [2.89, 21.68, 13.303], [0.068, 20.022, 13.297], [0.94, 1.67, 10.136], [3.761, 0.0, 10.136], [0.94, 5.011, 10.136], [3.761, 3.341, 10.136], [0.94, 8.352, 10.136], [3.761, 6.682, 10.136], [0.94, 11.693, 10.136], [3.761, 10.023, 10.136], [0.94, 15.034, 10.136], [3.761, 13.364, 10.136], [0.94, 18.375, 10.136], [3.761, 16.704, 10.136], [0.94, 21.716, 10.136], [3.761, 20.045, 10.136], [1.88, 3.341, 8.572], [4.701, 1.67, 8.572], [1.88, 6.682, 8.572], [4.701, 5.011, 8.572], [1.88, 10.023, 8.572], [4.701, 8.352, 8.572], [1.88, 13.364, 8.572], [4.701, 11.693, 8.572], [1.88, 16.704, 8.572], [4.701, 15.034, 8.572], [1.88, 20.045, 8.572], [4.701, 18.375, 8.572], [1.88, 0.0, 8.572], [4.701, 21.716, 8.572], [0.94, 1.67, 7.0], [3.761, 0.0, 7.0], [0.94, 5.011, 7.0], [3.761, 3.341, 7.0], [0.94, 8.352, 7.0], [3.761, 6.682, 7.0], [0.94, 11.693, 7.0], [3.761, 10.023, 7.0], [0.94, 15.034, 7.0], [3.761, 13.364, 7.0], [0.94, 18.375, 7.0], [3.761, 16.704, 7.0], [0.94, 21.716, 7.0], [3.761, 20.045, 7.0]]}, "structure_after_dft": {"cell_A": [[5.642, 0.0, 0.0], [0.0, 23.386, 0.0], [0.0, 0.0, 28.173]], "symbols": ["Se", "Se", "Pd", "Pd", "Se", "Se", "Se", "Se", "Pd", "Pd", "Se", "Se", "Se", "Se", "Pd", "Pd", "Se", "Se", "Se", "Se", "Pd", "Pd", "Se", "Se", "S", "S", "S", "S", "S", "S", "S", "S", "S", "S", "S", "S", "S", "S", "Nb", "Nb", "Nb", "Nb", "Nb", "Nb", "Nb", "Nb", "Nb", "Nb", "Nb", "Nb", "Nb", "Nb", "S", "S", "S", "S", "S", "S", "S", "S", "S", "S", "S", "S", "S", "S", "S", "S", "S", "S", "S", "S", "S", "S", "S", "S", "S", "S", "S", "S", "Nb", "Nb", "Nb", "Nb", "Nb", "Nb", "Nb", "Nb", "Nb", "Nb", "Nb", "Nb", "Nb", "Nb", "S", "S", "S", "S", "S", "S", "S", "S", "S", "S", "S", "S", "S", "S"], "positions_A": [[4.851, 8.89, 20.488], [6.464, 11.798, 20.55], [7.065, 9.59, 19.724], [9.893, 12.534, 19.814], [7.677, 13.288, 19.134], [9.277, 10.316, 19.007], [4.854, 14.709, 20.717], [6.452, 17.632, 20.956], [7.064, 15.465, 20.022], [9.89, 18.388, 20.229], [7.66, 19.091, 19.514], [9.281, 16.223, 19.334], [4.859, 20.593, 21.078], [6.45, 23.553, 20.993], [7.06, 21.302, 20.285], [9.887, 24.206, 20.152], [7.651, 24.82, 19.365], [9.298, 21.943, 19.526], [4.854, 26.477, 20.783], [6.46, 29.373, 20.595], [7.064, 27.112, 19.934], [9.892, 30.035, 19.761], [7.668, 30.715, 19.031], [9.292, 27.745, 19.156], [2.876, 1.694, 16.294], [0.029, 0.002, 16.378], [2.856, 5.038, 16.231], [0.035, 3.362, 16.326], [2.878, 8.346, 16.196], [0.03, 6.684, 16.27], [2.866, 11.659, 16.209], [0.046, 10.002, 16.259], [2.862, 14.975, 16.265], [0.025, 13.322, 16.292], [2.875, 18.336, 16.32], [0.036, 16.66, 16.354], [2.85, 21.712, 16.329], [0.025, 20.028, 16.39], [1.89, 3.328, 14.722], [4.804, 1.664, 14.758], [1.887, 6.678, 14.659], [4.79, 5.001, 14.7], [1.89, 10.006, 14.648], [4.8, 8.341, 14.66], [1.886, 13.343, 14.684], [4.794, 11.673, 14.676], [1.892, 16.69, 14.753], [4.79, 15.017, 14.73], [1.893, 20.019, 14.793], [4.802, 18.357, 14.783], [1.892, 0.001, 14.778], [4.787, 21.703, 14.799], [2.878, 1.642, 13.209], [0.03, -0.03, 13.202], [2.866, 4.98, 13.154], [0.027, 3.308, 13.147], [2.873, 8.336, 13.114], [0.02, 6.652, 13.096], [2.869, 11.692, 13.128], [0.024, 10.015, 13.082], [2.868, 15.04, 13.181], [0.018, 13.369, 13.12], [2.878, 18.373, 13.231], [0.031, 16.707, 13.176], [2.868, 21.699, 13.25], [0.031, 20.039, 13.215], [0.94, 1.67, 10.24], [3.761, 0.0, 10.24], [0.94, 5.011, 10.24], [3.761, 3.341, 10.24], [0.94, 8.352, 10.24], [3.761, 6.682, 10.24], [0.94, 11.693, 10.24], [3.761, 10.023, 10.24], [0.94, 15.034, 10.24], [3.761, 13.364, 10.24], [0.94, 18.375, 10.24], [3.761, 16.704, 10.24], [0.94, 21.716, 10.24], [3.761, 20.045, 10.24], [1.88, 3.341, 8.68], [4.701, 1.67, 8.68], [1.88, 6.682, 8.68], [4.701, 5.011, 8.68], [1.88, 10.023, 8.68], [4.701, 8.352, 8.68], [1.88, 13.364, 8.68], [4.701, 11.693, 8.68], [1.88, 16.704, 8.68], [4.701, 15.034, 8.68], [1.88, 20.045, 8.68], [4.701, 18.375, 8.68], [1.88, 0.0, 8.68], [4.701, 21.716, 8.68], [0.94, 1.67, 7.107], [3.761, 0.0, 7.107], [0.94, 5.011, 7.107], [3.761, 3.341, 7.107], [0.94, 8.352, 7.107], [3.761, 6.682, 7.107], [0.94, 11.693, 7.107], [3.761, 10.023, 7.107], [0.94, 15.034, 7.107], [3.761, 13.364, 7.107], [0.94, 18.375, 7.107], [3.761, 16.704, 7.107], [0.94, 21.716, 7.107], [3.761, 20.045, 7.107]]}}], "notes_on_the_results": {"notes": ["in the second cell, the contact's top layer has distorted, by up to 0.10 Å, as in a charge density wave that fits this cell or by the sheet's pull, while the slab's bottom was held flat, so the barriers and the step in the vacuum level include any change that this makes in the contact", "in the second cell, the atoms of the sheet's lowest plane lie from 2.71 to 3.23 Å over the contact's top plane, and the barriers are means over places that differ by up to 0.02 eV"]}, "run_times": ["starting structure from the learned potential PET-MAD, 2 runs (78 to 108 atoms): 51 to 88 s each on 16 vCPUs (AMD EPYC).", "r²SCAN+rVV10 relaxation in our DFT code (78 atoms): 1,848 s on 16 vCPUs (Intel Xeon).", "r²SCAN+rVV10 single point in our DFT code, 2 runs (78 to 108 atoms): 147 to 295 s each on 60 vCPUs (AMD EPYC, Intel Xeon).", "r²SCAN+rVV10 single points on the whole and its two parts in our DFT code (78 atoms): 235 s on 16 vCPUs (Intel Xeon).", "r²SCAN+rVV10 relaxation in our DFT code (108 atoms): 1,202 s on 60 vCPUs (Intel Xeon).", "r²SCAN+rVV10 single points on the whole and its two parts in our DFT code (108 atoms): 274 s on 60 vCPUs (Intel Xeon)."]}